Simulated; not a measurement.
{"formula": "Sc5GaSn3", "space_group": "P6_3/mcm", "property": "magnetic moments under pressure", "method": {"name": "r²SCAN, from cells of slightly less and more volume with the shape and atoms relaxed, at 0 K", "program": "dft", "known_error": "In our tests of r²SCAN on three strongly magnetic metals, the net moment's fall with pressure was within 12% of the measured one in two of them, but three times too small in YFe₂, and in 29 crystals whose d ln m/d ln V was 1 or more, another meta-GGA found no magnetic order in half, and typically differed by a factor of two in the rest."}, "notes": ["The values leave out spin–orbit coupling."], "caution": "The crystal's structure or ground state is in some doubt; see the notes after the results.", "values": {"log_moment_slope_with_log_volume": 3.1, "hydrostatic_bulk_modulus_GPa": 76.9}, "structure": {"cell": {"a": 8.661, "c": 6.098}, "sites": [["Sc", "4d", "1/3", "2/3", 0], ["Sc", "6g", 0.2617, 0, 0.25], ["Ga", "2b", 0, 0, 0], ["Sn", "6g", 0.6126, 0, 0.25]], "relaxed_in": "r²SCAN", "starting_structure": "a calculated one from the Open Quantum Materials Database"}, "ground_state": {"method": "r²SCAN", "program": "dft", "energy_above_hull_meV_per_atom": 0, "magnetic_order": "antiferromagnetic", "kind_of_order_is_decided_in_this_method": false}, "notes_on_the_results": {"notes": ["With 2% less and more volume (steps of 0.02 in ln V), and the shape and atoms relaxed, in the same magnetic order, the pressure changes by +1.60 and −1.47 GPa, which is a bulk modulus of 76.9 GPa. Each 1% of volume changes a by 0.30% and c by 0.40%.", "The integral of the spin density's size, which is 0.09 μB per atom, changes by −5.85% when squeezed and by +6.56% when stretched, so d ln m/d ln V is 3.10.", "The remaining notes are on the crystal's structure and ground state.", "The magnetic order is undecided, since the lowest states are too close to rank with confidence. DFT often gives a metal weak moments that the real one lacks, so this one's may not be real."]}, "run_times": {"this_property": ["r²SCAN relaxation in a fixed cell, 7 runs (18 atoms, 288 k-points, spin-polarised): from 61 s (1 step) to 2.2 min (4 steps) on 16 vCPUs, summing to 12 min."]}}